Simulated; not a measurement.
{"formula": "TiO2", "space_group": "P2_1/c", "property": "refractive index and optical absorption", "method": {"name": "r²SCAN by independent particles, moved to HSE06's gap, without excitons, local fields, phonons or spin–orbit coupling", "program": "dft", "known_error": "In our tests on 54 crystals with direct gaps over 1.2 eV, it missed the refractive index measured below the gap by 3% on average, while Abbe numbers were about a quarter too high, and absorption near the edge was often only half the measured."}, "notes": ["The onsets share the error of HSE06's gap. In our tests on 25 oxides of early transition metals to which it gave 2 to 4 eV, HSE06 missed the measured gap, mostly an edge of absorption, by 0.4 eV on average, and was usually too wide.", "Coordinates of k are in the reciprocal axes of the conventional cell.", "The remaining notes are on the crystal's structure and ground state.", "The gap in r²SCAN is typically 20 to 30% too narrow, by our tests."], "structure": {"cell": {"a": 4.804, "b": 4.867, "c": 5.04, "beta": 99.88}, "sites": [["Ti", "4e", 0.223, 0.0545, 0.2855], ["O", "4e", 0.0537, 0.742, 0.5366], ["O", "4e", 0.4365, 0.1776, 0.6478]], "relaxed_in": "r²SCAN", "starting_structure": "a calculated one from the Materials Project"}, "values": {"refractive_index_at_long_wavelengths": 2.46, "electronic_permittivity": 6.04, "refractive_index_at_589_nm": 2.56, "refractive_index_at_589_nm_by_polarisation": {"along c": 2.47, "perpendicular to the bc plane": 2.59, "along b": 2.61}, "birefringence_at_long_wavelengths": 0.119, "birefringence_at_589_nm": 0.142, "abbe_number": 20, "onset_of_direct_absorption_at_1_per_μm_eV": 3.93, "onset_above_band_gap_eV": 0.09, "onset_of_direct_absorption_at_10_per_μm_eV": 4.15, "direct_absorption_at_589_nm_per_μm": 0, "efficiency_of_an_ideal_solar_cell_0.5_μm_thick_by_direct_absorption_percent": 0.1}, "measured": ["Measured on TiO2 (rutile, P42/mnm): electronic permittivity 7 (single crystal, direction not clearly stated).", "Measured on TiO2 (rutile, P42/mnm): electronic permittivity 7.3 (square of refractive index).", "Measured on TiO2 (rutile, P42/mnm): electronic permittivity 7.33 (low temperature).", "Measured on TiO2 (anatase, I41/amd): refractive index 2.52.", "Measured on TiO2 (rutile, P42/mnm): refractive index 2.7 (at 1000 nm, along c).", "Measured on TiO2 (tetragonal): refractive index 2.616 (single crystal, at 589 nm, in the basal plane).", "Measured on TiO2 (anatase, I41/amd): refractive index 2.5 (rounded value).", "Measured on TiO2 (rutile, P42/mnm): refractive index 2.9 (at 589 nm, along c).", "Measured on TiO2 (phase not stated): refractive index 2.75 (at 488 nm, in the basal plane).", "Measured on TiO2 (phase not stated): refractive index 2.9 (at 488 nm, 298 K).", "Measured on TiO2 (rutile, P42/mnm): refractive index 2.903 (single crystal, at 589 nm, along c).", "Measured on TiO2 (phase not stated): refractive index 2.55 (single crystal, at 633 nm, in the basal plane).", "Measured on TiO2 (phase not stated): size of the birefringence 0.287 (single crystal)."], "ground_state": {"method": "r²SCAN", "program": "dft", "energy_above_hull_meV_per_atom": 41, "magnetic_order": "none"}, "notes_on_the_results": {"notes": ["Every transition is moved up by 1.15 eV, which makes the least direct gap 3.92 eV, as in HSE06. The band gap in HSE06 is 3.84 eV, and without phonons nothing is absorbed between the two.", "The transition across r²SCAN's least direct gap, at a point near k = (0.43, 0, 0.14), is weak: its Kane energy 2|p|²/m is 0.38 eV, as a mean over polarisations. The first transition at that point whose mean Kane energy is 1 eV or more lies 2.72 eV higher.", "Some polarisation reaches 1 per μm at 3.92 eV, and at 4.11 eV all of them do, a spread of 0.18 eV.", "Up to 11 eV, the mean ε₂, smoothed, has peaks of 9.1 at 6.6 eV and 11 at 7.9 eV.", "The remaining notes are on the crystal's structure and ground state.", "The crystal lies 41 meV per atom above another structure of this formula, a measured one (COD 7206075) in space group I4_1/amd."]}, "run_times": {"this_property": ["HSE06 single point with band energies (12 atoms, 90 k-points, bands at 5 k-points): 38 s on 16 vCPUs (AMD EPYC).", "r²SCAN single point with independent-particle optics, 2 runs (12 atoms, 144 k-points): 7 s (1 k-point for the optics, 38 empty bands) and 4.2 min (50 empty bands) on 4 vCPUs (AMD EPYC).", "Together these used 27 vCPU-minutes."]}}